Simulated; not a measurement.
{"formula": "Nb3Mo(PO4)6", "space_group": "R3", "property": "band gap and magnetic moments under pressure", "method": {"name": "r²SCAN+U (U = 2.7 eV on Mo), from cells of slightly less and more volume with the shape and atoms relaxed, at 0 K", "program": "dft", "known_error": "In our tests of r²SCAN on nine mostly stiff crystals without moments, the gap's dE/d ln V was on average 1.0 eV from the measured one and its dE/dP 7 meV per GPa, though a soft crystal's error per GPa can be many times that, and those tests say nothing of a magnet's slopes."}, "notes": ["The remaining notes are on the crystal's structure and ground state.", "The gap in r²SCAN+U may be too narrow, but a U on Mo or W can also open a gap in a crystal that is really a metal.", "r²SCAN+U can choose the wrong magnetic order, or give one to a crystal that really has none."], "caution": "The crystal's structure or ground state is in some doubt; see the notes after the results.", "structure": {"cell": {"a": 8.69, "c": 22.347}, "sites": [["Nb", "3a", 0, 0, 0], ["Nb", "3a", 0, 0, 0.216], ["Nb", "3a", 0, 0, 0.4984], ["Mo", "3a", 0, 0, 0.7151], ["P", "9b", 0.0502, 0.6627, 0.774], ["P", "9b", 0.0519, 0.3832, 0.2752], ["O", "9b", -0.0024, 0.1875, 0.263], ["O", "9b", 0.0209, 0.1945, 0.5516], ["O", "9b", 0.058, 0.8372, 0.7687], ["O", "9b", 0.0496, 0.8463, 0.053], ["O", "9b", 0.1607, 0.6852, 0.1151], ["O", "9b", 0.1497, 0.6608, 0.8305], ["O", "9b", 0.1755, 0.4571, 0.619], ["O", "9b", 0.1722, 0.4456, 0.3283]], "relaxed_in": "r²SCAN+U (U = 2.7 eV on Mo)", "starting_structure": "a guess, made by putting other elements into another crystal's structure, and relaxing or resizing it with learned potentials"}, "values": {"gap_slope_with_pressure_meV_per_GPa": 19.0, "gap_slope_with_log_volume_eV": -1.16, "least_direct_gap_slope_with_log_volume_eV": -1.12, "log_moment_slope_with_log_volume": -0.01, "hydrostatic_bulk_modulus_GPa": 61.1}, "ground_state": {"method": "r²SCAN+U", "program": "dft", "energy_above_hull_meV_per_atom": 0, "band_gap_eV": 1.73, "magnetic_order": "ferromagnetic", "kind_of_order_is_decided_in_this_method": false}, "notes_on_the_results": {"notes": ["With 2% less and more volume (steps of 0.02 in ln V), and the shape and atoms relaxed, in the same magnetic order, the pressure changes by +1.16 and −1.29 GPa, which is a bulk modulus of 61.1 GPa. Each 1% of volume changes a by 0.20% and c by 0.61%.", "The r²SCAN+U gap changes by +26 meV when squeezed and by −21 meV when stretched, so dE/d ln V is −1.16 eV and dE/dP is 19.0 meV per GPa.", "The least direct gap changes by +25 meV when squeezed and by −20 meV when stretched, so its dE/d ln V is −1.12 eV and its dE/dP is 18.4 meV per GPa.", "The integral of the spin density's size, which is 0.09 μB per atom, changes by +0.01% when squeezed and by −0.02% when stretched, so d ln m/d ln V is −0.01. The net moment doesn't change.", "The remaining notes are on the crystal's structure and ground state.", "The magnetic order is undecided, since the lowest states are too close to rank with confidence. The spins lie 8.7 Å or more apart and hardly couple, so they would be paramagnetic at all but the lowest temperatures."]}, "run_times": {"this_property": ["r²SCAN+U relaxation in a fixed cell, 7 runs (34 atoms, 98 k-points, spin-polarised): from 76 s (4 steps) to 2.1 min (7 steps) on 16 vCPUs (AMD EPYC), summing to 11 min.", "r²SCAN+U single point with band energies, 3 runs (34 atoms, 98 k-points, bands at 33 k-points, spin-polarised): 46 to 52 s each on 16 vCPUs (AMD EPYC), summing to 2.5 min.", "Together these used 3.7 vCPU-hours."]}}